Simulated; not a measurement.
{"formula": "LuBi", "space_group": "Fm-3m", "property": "shifts of the vibrations at Γ with pressure", "method": {"name": "harmonic modes at Γ, from force constants by displacements in r²SCAN+rVV10, in cells with 2% less and more volume, with the shape and atoms relaxed", "program": "The DFT code, with our own scripts for the modes and their slopes", "known_error": "In our only test on a metal, Sb, the slope was nearly twice the measured one, while in 14 insulators without moments, half of 62 measured slopes, all under 10 cm⁻¹ per GPa, were met within 0.4."}, "notes": ["A Grüneisen parameter is −d ln ν/d ln V, and a slope is that times the frequency over the bulk modulus, both at zero pressure and 0 K.", "In our tests, two codes' Grüneisen parameters differed by up to 0.15 for lines above 170 cm⁻¹, and mostly by up to 0.4 for those from 90 to 150, and none under 90 was compared. For a line near 90 cm⁻¹ that pressure softens fast, they were −5.9 and −4.4.", "In our tests on 20 non-magnetic metals in r²SCAN, 1.5 times the k-points along each axis changed the highest line's Grüneisen parameter by 3% or less in 18, and by 10 and 14% in the other two.", "The k-points can move a metal's low modes far: in our tests a denser mesh raised one by half in one metal, and made a large imaginary one real in another.", "The vibrations are calculated without spin–orbit coupling, which can shift them with such heavy atoms."], "caution": "Some of these results are doubtful; see the notes after them.", "values": {"highest_mode_slope_cm-1_per_GPa": 4.0, "highest_mode_gruneisen_parameter": 2.1, "least_gruneisen_parameter_of_modes_from_50_cm-1": 2.1, "modes": [{"frequency_cm-1": 118, "symmetry": "T1u", "allowed_in": "infrared", "gruneisen_parameter": 2.1, "slope_cm-1_per_GPa": 4.0, "kinetic_energy_and_motion": "Lu 54%, Bi 46%"}], "bulk_modulus_GPa": 63}, "structure": {"cell": {"a": 6.168}, "sites": [["Lu", "4a", 0, 0, 0], ["Bi", "4b", 0.5, 0.5, 0.5]], "relaxed_in": "r²SCAN+rVV10", "starting_structure": "a calculated one from the Materials Project"}, "ground_state": {"method": "r²SCAN+rVV10", "program": "dft", "energy_above_hull_meV_per_atom": 0, "magnetic_order": "none"}, "notes_on_the_results": {"notes": ["If it's really a metal, free electrons largely hide the infrared lines.", "A separate calculation of its harmonic spectrum, by frozen waves, found no imaginary mode at its own wavevectors.", "The remaining notes are on the crystal's structure and ground state.", "Spin–orbit coupling takes the ground state's density of states at the Fermi level from 0.11 to 0.14 per eV per atom."]}, "run_times": {"this_property": ["r²SCAN+rVV10 relaxation in a fixed cell, 3 runs (2 atoms, 15×15×15 k-mesh, 1 step): 5 s each on 4 vCPUs (AMD EPYC), summing to 15 s.", "r²SCAN+rVV10 finite-difference Γ-point phonons with their ground state, 3 runs (2 atoms, 15×15×15 k-mesh): 21 to 22 s each on 16 vCPUs (Intel Xeon), summing to 65 s.", "Together these used 18 vCPU-minutes."]}}